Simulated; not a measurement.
{"formula": "BaIrSn5", "space_group": "P4/mmm", "property": "electric field gradients and quadrupole couplings", "method": {"name": "r²SCAN", "program": "dft", "known_error": "These runs use's own PAW data, which differ from the ground state's."}, "notes": ["The gradients are for atoms at rest. Vzz is the tensor's principal value of largest size. A coupling is the size of eQVzz/h, for the isotope's tabulated quadrupole moment Q (Stone, IAEA, INDC(NDS)-0833, 2021). A site's number counts its element's sites in the structure's order.", "Spin–orbit coupling is left out, which can move the gradients at and beside Ir and Sn. In our tests it moved some heavy elements' by next to nothing, and Bi's in Bi₂Se₃ by over half.", "The remaining notes are on the crystal's structure and ground state.", "r²SCAN puts grey tin, the reference for Sn, about 0.1 eV per atom too far below white tin, the metal (against the real difference in Mehl et al., arXiv:2010.07168). So a metal's formation energy can be about 0.1 eV too high for each Sn atom, as our fit to measured intermetallics also finds, with a wide scatter. That changes its energy above the hull only where elemental Sn is a competing phase."], "caution": "Some of these results are doubtful; see the notes after them.", "structure": {"cell": {"a": 4.796, "c": 7.964}, "sites": [["Ba", "1a", 0, 0, 0], ["Ir", "1b", 0, 0, 0.5], ["Sn", "1c", 0.5, 0.5, 0], ["Sn", "4i", 0, 0.5, 0.3128]], "relaxed_in": "r²SCAN", "starting_structure": "a calculated one from the Alexandria database"}, "values": {"sites": {"Ba": {"Vzz_1e21_V_per_m2": 4.17, "asymmetry": 0.0, "isotope": "137Ba", "quadrupole_coupling_size_MHz": 23.8, "highest_NQR_line_MHz": 11.9}, "Ir": {"Vzz_1e21_V_per_m2": 3.01, "asymmetry": 0.0, "Vzz_axis": "along c", "isotope": "191Ir", "quadrupole_coupling_size_MHz": 59.4, "highest_NQR_line_MHz": 29.7}, "Sn1": {"Vzz_1e21_V_per_m2": 16.4, "asymmetry": 0.0}, "Sn2": {"Vzz_1e21_V_per_m2": 19.9, "asymmetry": 0.05}}}, "ground_state": {"method": "r²SCAN", "program": "dft", "energy_above_hull_meV_per_atom": 126, "magnetic_order": "none"}, "notes_on_the_results": {"notes": ["By Löwdin's projections in the DFT code, Ir's d orbitals hold 8.19 electrons, and dxy + dx²−y² − (dxz + dyz)/2 − dz² is −0.08, with z along the axis of Vzz. These counts move charge from anions to cations, so they compare only between sites with like neighbours, and to about 0.03 electron. A positive imbalance makes Vzz more positive, but uneven p orbitals, which aren't counted, often outweigh it.", "The gradient at Ir is less sure than the known error says.", "At Ba, Sn1 and Sn2, a coarser mesh of k-points may change the gradient by up to a quarter, or by 0.04 × 10²¹ V/m² where it is small."]}, "run_times": {"this_property": ["r²SCAN single point with electric field gradients (7 atoms, 2,016 k-points): 52 s on 4 vCPUs (Intel Xeon).", "r²SCAN single point with electric field gradients on a coarser k-mesh as a check (7 atoms, 1,000 k-points): 20 s on 4 vCPUs (Intel Xeon).", "r²SCAN single point (7 atoms, 512 k-points): 35 s on 4 vCPUs (Intel Xeon).", "Together these used 7.1 vCPU-minutes."]}}